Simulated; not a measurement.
{"formula": "Ba2Pd6Sb", "space_group": "C2/m", "property": "orbital make-up of the electronic states", "method": {"name": "r²SCAN, with Löwdin's projections of the states", "program": "our DFT code", "known_error": "In our tests on 61 crystals, our DFT code and VASP agreed within 0.05 eV on a centre and 1 point on a share nine times in ten, but another choice of orbitals often changes a share by 10 to 60% of itself, and typically moves a centre by 0.1 eV, or by 0.3 for an early metal's d and 0.7 for a metal's p."}, "notes": ["Our DFT code projects the states on free atoms' orbitals, made orthogonal by Löwdin's method, and our own script averages over energy, so counts and shares are approximate.", "A shell's centre is the mean energy of the middle 80% of its filled states, over all its element's atoms, and its marks are the means around their 10% and 90% points. Its count includes its share of the bonds, so a formally empty shell has one too.", "Energies are from the Fermi level, and states are counted down to −12 eV, or −17 for Ba 5p, Sb 5s and Sb 5p. A shell may have gaps between its marks, so its centre is a mean and needn't be a level. Weight in a distant band can pull a mark far out, and the centre too.", "Densities of states are of both spins, and are converged to about 5%, except beside narrow peaks and in dips. Those at the Fermi level are averaged over about 0.1 eV, so beside a steep edge they take in its tail.", "The rest of the states lies in shells that aren't named, such as most elements' outer s, or in no orbital, as between the atoms. Most metals' empty p shells aren't projected on, so their neighbours' counts and shares take in part of that weight.", "The empty d shell of Ba is projected on for the shares, and not for the counts.", "The d shell of Ba is wide enough to take in part of the neighbours' states, so its weight at the Fermi level can be too high.", "These states are calculated without spin–orbit coupling, which would split Ba 5p and Sb 5p."], "values": {"filled_shells": {"Ba 5p": {"electrons_per_atom": 6.0, "centre_eV": -13.2, "lower_mark_eV": -13.5, "upper_mark_eV": -11.7}, "Pd 4d": {"electrons_per_atom": 9.5, "centre_eV": -2.59, "lower_mark_eV": -4.0, "upper_mark_eV": -1.3}, "Sb 5s": {"electrons_per_atom": 1.6, "centre_eV": -9.95, "lower_mark_eV": -10.7, "upper_mark_eV": -4.6}, "Sb 5p": {"electrons_per_atom": 3.6, "centre_eV": -3.66, "lower_mark_eV": -5.3, "upper_mark_eV": -0.6}}, "states_at_the_fermi_level_per_eV_per_atom": 0.6, "mean_states_per_eV_per_atom_in_ranges_from_the_fermi_level": {"−1.5 to 0 eV": 0.83, "−0.3 to 0 eV": 0.44, "0 to 0.3 eV": 0.67, "0 to 1.5 eV": 0.34}, "shares_at_the_fermi_level_percent": {"Pd 4d": 48, "Sb 5p": 21, "Ba 5d": 13, "Sb 5s": 1, "the rest": 17}, "states_at_the_fermi_level_per_eV_per_atom_of_its_element": {"Ba 5d": 0.36, "Pd 4d": 0.43, "Sb 5s": 0.07, "Sb 5p": 1.12}}, "structure": {"cell": {"a": 10.49, "b": 5.952, "c": 6.393, "beta": 105.52}, "sites": [["Ba", "4i", 0.368, 0, 0.1853], ["Pd", "4i", 0.1167, 0, 0.6713], ["Pd", "8j", 0.1472, 0.2588, 0.3183], ["Sb", "2a", 0, 0, 0]], "relaxed_in": "r²SCAN", "starting_structure": "a calculated one from the Alexandria database"}, "ground_state": {"method": "r²SCAN", "program": "our DFT code", "energy_above_hull_meV_per_atom": 75, "magnetic_order": "none"}, "notes_on_the_results": {"notes": ["Within 1.5 eV of the Fermi level the density of states, per eV and atom and averaged over about 0.1 eV, is highest (1.74) at the lower end of that range. Within 1.5 eV of the Fermi level it is lowest (0.11) at +0.70 eV."]}, "run_times": {"this_property": ["Our DFT code, r²SCAN single point with density of states, 2 runs (9 atoms, 294 k-points, 1,859-point k-mesh for the density of states): 49 to 52 s each on 16 vCPUs (Intel Xeon).", "Of these, the runs added for the analysis of the shells (methods run: r²SCAN) used 13 vCPU-minutes.", "Of these, the runs added for the analysis of the Fermi level (methods run: r²SCAN) used 14 vCPU-minutes.", "A calculation may also rest on runs that weren't added for it."]}}